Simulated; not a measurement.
{"material": "amorphous SiO₂/largely crystalline HfO₂ with an oxide layer of 75% Ta and 25% Pr", "family": "dipole layers between amorphous silica and largely crystalline hafnia", "design": {"dopant": "Pr", "codopant": "Ta", "share": 75}, "added_cations_1e14_per_cm2": {"Pr": 1.81, "Ta": 5.44}, "method": "Learned potentials made this structure. NEP89 quenched the two films, and PET-MAD relaxed them, and then, with every mass set to 25 u, melted the middle of the stack at 5000 K, held it at 3200 K for 4.5 ps, cooled it to 1400 K in 9 ps and then to 100 K, and relaxed it. r²SCAN in our DFT code at 500 eV (PAW, Γ point, dipole correction) then relaxed it for up to 12 steps, towards 0.12 eV/Å. Atoms tagged 0 stayed where the potentials put them, and those tagged 2 moved as one body. The undoped stacks' and crystalline oxides' values were calculated beforehand in our DFT code, with the same PAW files. A threshold shift is the vacuum step of a blank, which is the same stack with a layer of HfO₂, less this stack's. The learned potential is poor for open 4f shells, so it melted La in place of Pr, and only the DFT relaxation tells the two apart. There Pr is trivalent, with its 4f electrons held in the core, so their levels are left out of the gap.", "check_against_measurements": "This method missed its check: for six elements, differences between mean shifts were 0.32 V off, where 0.25 was allowed and predicting no change gives 0.44. That supports a large change's direction, and not its size. The other quantities are unchecked. No measured shift was compared for Pr.", "limits": "There is no silicon channel, gate metal or fixed charge, and the layer was put at the interface by hand. The potentials have no explicit long-range electrostatics. PET-MAD's energies favour large dipoles more than r²SCAN's do, so it probably exaggerates differences between layers. The slab's free faces can set its gap. The melt's height is fixed by an assumed volume for each oxide, which the added thickness mostly repeats.", "note": "This is one small glass. Its step scatters from glass to glass by 0.6 to 1.2 V, depending on the layer, so only the mean of many is a prediction. A state's shares are as our DFT code divides it among the atoms, and another division would give other shares.", "caution": "Some of these results are doubtful; see the notes after them.", "zero_of_the_shifts": "The blank only adds HfO₂ to HfO₂, which should shift nothing, yet its vacuum step lies 0.26 ± 0.05 V from that of the stack with no layer, for an unknown cause. So the zero of these shifts is unsure by about that much, and those from the blank were mostly more negative than the measured ones. This layer's mean shift is negative from the blank and positive from the stack with no layer, so the calculation doesn't show which way it moves a threshold.", "threshold_shift_of_all_cells_V": {"mean": -0.26, "standard_error": 0.074, "cells": 127, "mean_from_the_stack_with_no_layer": 0.009}, "r2SCAN": {"vacuum_step_hafnia_less_silica_eV": -1.366, "slab_gap_eV": 4.097, "highest_filled_state_shares": {"O": 0.96, "Si": 0.0, "Hf": 0.02, "Ta": 0.01, "Pr": 0.01}, "lowest_empty_state_shares": {"O": 0.34, "Si": 0.0, "Hf": 0.03, "Ta": 0.61, "Pr": 0.02}, "threshold_shift_V": 0.482, "largest_force_left_eV_per_angstrom": 0.186, "dopants": {"Pr": {"effective_coordination_number": 6.18, "oxygen_bond_angstrom": 2.448, "share_of_its_oxygens_on_Si": 0.08, "share_of_its_oxygens_on_Hf": 0.58}, "Ta": {"effective_coordination_number": 4.73, "oxygen_bond_angstrom": 1.916, "share_of_its_oxygens_on_Si": 0.26, "share_of_its_oxygens_on_Hf": 0.3}}, "Si_O_Si_bridges": 45, "oxygens_on_one_Si": 6, "O_O_bonds": 0}, "structure_from_the_learned_potentials": {"cell_angstrom": [10.5, 10.5, 30.0], "elements": "O Si O O O O Si O O O Si O O Si O O Si Si Si O O Si O O O Si Si O Si O O O Si O O Si Si O O Si O Si O Si O O O O Si Si O O Si O O Si O O Si O O O O O O O Si O O O Si O O O Hf O O O O O Hf O O Hf O O Hf O O O Hf O O O Hf O O O Hf O Hf O O O O O O O O O O O Hf O O Hf Hf Hf O O Hf O O Hf Hf Hf Hf Hf Hf Hf O O O Hf Hf Hf O O O O O O Hf O Ta O Ta O Ta O O O Ta Ta O O Ta O O O O O Pr O Pr O O O O O", "tags": "01001000101100110111010010110011010010011000100000010010000101110110111111221222111211221221211221211122211212222211212222212122211111112111121211111111111111111111111111", "positions_angstrom": [[7.891, 5.193, 6.508], [9.376, 1.772, 10.53], [6.822, 0.282, 8.238], [1.609, 0.13, 8.188], [1.832, 1.658, 10.455], [0.536, 1.276, 6.067], [8.693, 3.921, 7.172], [8.406, 7.182, 8.209], [3.517, 9.044, 12.165], [0.491, 7.145, 8.102], [8.859, 4.66, 10.287], [7.836, 1.715, 10.048], [2.058, 3.404, 5.558], [9.74, 7.282, 9.148], [5.29, 3.87, 14.983], [6.976, 9.15, 10.292], [4.563, 2.6, 8.447], [3.288, 9.104, 10.563], [1.995, 3.602, 13.79], [7.335, 4.945, 10.813], [5.439, 8.671, 7.941], [0.203, 9.529, 11.022], [3.94, 5.146, 5.419], [1.858, 6.798, 5.829], [5.91, 6.655, 9.155], [4.308, 0.776, 6.118], [6.081, 5.963, 10.642], [1.733, 9.608, 10.478], [6.03, 9.64, 9.092], [7.02, 7.79, 6.035], [5.896, 9.734, 12.712], [3.935, 1.128, 12.173], [7.302, 1.797, 8.504], [9.848, 8.706, 9.907], [4.41, 7.724, 5.674], [0.564, 7.515, 6.505], [6.788, 8.673, 11.847], [9.622, 7.086, 5.877], [4.414, 2.258, 5.369], [3.14, 2.205, 11.254], [9.937, 0.481, 11.387], [1.221, 1.483, 8.991], [6.127, 2.892, 8.544], [3.434, 6.524, 6.155], [3.121, 7.136, 16.091], [3.928, 3.719, 7.492], [5.436, 10.142, 5.761], [4.317, 1.161, 7.71], [8.194, 6.815, 6.629], [3.628, 3.622, 5.903], [8.135, 2.38, 7.22], [4.815, 0.912, 18.954], [0.884, 2.815, 6.487], [3.536, 6.479, 7.765], [10.123, 1.533, 9.121], [1.424, 10.497, 6.566], [8.848, 4.271, 8.733], [2.868, 0.084, 5.83], [5.616, 8.594, 6.324], [5.566, 6.589, 15.659], [0.703, 9.109, 6.248], [6.201, 7.142, 11.769], [2.499, 3.304, 12.27], [4.552, 9.951, 9.892], [10.112, 3.799, 6.399], [4.044, 2.658, 9.985], [4.249, 6.511, 9.22], [1.507, 2.741, 8.004], [4.514, 5.389, 10.472], [8.229, 8.677, 12.54], [4.331, 10.22, 12.932], [3.344, 7.633, 9.937], [6.417, 8.607, 20.686], [10.135, 6.101, 20.894], [10.098, 0.594, 23.101], [8.35, 9.978, 22.814], [1.314, 0.942, 19.082], [6.598, 9.656, 24.626], [8.349, 7.254, 22.622], [8.345, 2.005, 22.615], [10.103, 4.931, 19.18], [3.49, 4.622, 17.218], [10.343, 1.277, 16.213], [4.847, 8.508, 24.203], [10.093, 3.417, 20.704], [8.478, 3.761, 18.888], [1.346, 8.51, 24.207], [1.346, 4.732, 22.817], [8.707, 6.665, 14.059], [4.847, 9.979, 22.812], [8.346, 3.255, 24.201], [2.587, 10.289, 16.981], [8.348, 4.729, 22.815], [1.391, 6.333, 18.893], [8.328, 7.553, 20.568], [3.098, 1.963, 24.57], [3.102, 7.214, 24.579], [8.31, 9.082, 19.306], [6.597, 5.843, 23.106], [3.104, 0.887, 20.949], [10.118, 10.077, 19.371], [7.463, 1.72, 15.908], [4.845, 4.731, 22.816], [6.594, 7.215, 24.574], [6.596, 1.963, 24.569], [3.032, 6.121, 20.941], [1.285, 3.78, 18.936], [4.843, 7.256, 22.619], [3.146, 8.689, 20.671], [4.845, 2.005, 22.615], [10.093, 1.962, 24.574], [1.346, 9.98, 22.814], [3.096, 0.594, 23.1], [1.344, 7.258, 22.625], [10.159, 8.632, 20.842], [8.397, 2.27, 20.351], [8.348, 8.508, 24.205], [2.974, 4.979, 19.106], [3.096, 9.656, 24.627], [1.343, 2.007, 22.617], [4.846, 3.255, 24.201], [10.099, 9.654, 24.63], [10.094, 7.212, 24.583], [1.383, 7.551, 20.561], [10.096, 5.845, 23.109], [1.351, 2.352, 20.458], [1.345, 3.258, 24.203], [6.599, 0.592, 23.099], [3.096, 5.846, 23.108], [6.513, 10.032, 19.196], [10.011, 0.92, 20.945], [0.828, 9.664, 14.794], [4.752, 8.863, 18.682], [6.783, 4.989, 19.228], [4.788, 7.458, 20.472], [4.89, 2.108, 20.551], [6.596, 4.404, 24.628], [6.653, 6.113, 20.991], [0.276, 8.67, 12.387], [6.901, 9.881, 17.145], [8.349, 6.291, 18.975], [10.096, 4.403, 24.631], [3.046, 10.192, 19.185], [3.095, 4.404, 24.631], [9.603, 8.373, 13.835], [2.888, 4.843, 14.318], [1.483, 0.632, 15.635], [1.359, 8.927, 18.995], [4.067, 5.48, 15.679], [9.878, 9.542, 17.374], [0.456, 4.204, 14.007], [4.893, 5.952, 19.088], [6.799, 3.471, 15.927], [8.564, 0.188, 16.555], [6.186, 3.985, 17.569], [9.69, 6.078, 10.287], [9.884, 5.431, 15.002], [9.521, 3.346, 11.068], [0.406, 7.106, 14.752], [6.492, 3.369, 20.428], [4.008, 10.233, 14.501], [6.671, 0.847, 20.872], [1.078, 7.812, 16.868], [10.265, 5.557, 16.831], [4.881, 8.783, 16.103], [3.34, 3.382, 20.307], [8.262, 4.422, 15.304], [2.058, 2.183, 14.631], [8.686, 9.622, 15.006], [8.461, 0.988, 18.704]]}, "structure_after_r2SCAN": {"cell_angstrom": [10.5, 10.5, 30.0], "elements": "O Si O O O O Si O O O Si O O Si O O Si Si Si O O Si O O O Si Si O Si O O O Si O O Si Si O O Si O Si O Si O O O O Si Si O O Si O O Si O O Si O O O O O O O Si O O O Si O O O Hf O O O O O Hf O O Hf O O Hf O O O Hf O O O Hf O O O Hf O Hf O O O O O O O O O O O Hf O O Hf Hf Hf O O Hf O O Hf Hf Hf Hf Hf Hf Hf O O O Hf Hf Hf O O O O O O Hf O Ta O Ta O Ta O O O Ta Ta O O Ta O O O O O Pr O Pr O O O O O", "tags": "01001000101100110111010010110011010010011000100000010010000101110110111111221222111211221221211221211122211212222211212222212122211111112111121211111111111111111111111111", "positions_angstrom": [[7.891, 5.193, 6.508], [9.379, 1.767, 10.536], [6.822, 0.282, 8.238], [1.609, 0.13, 8.188], [1.847, 1.677, 10.455], [0.536, 1.276, 6.067], [8.693, 3.921, 7.172], [8.406, 7.182, 8.209], [3.574, 9.088, 12.206], [0.491, 7.145, 8.102], [8.859, 4.656, 10.286], [7.84, 1.708, 10.047], [2.058, 3.404, 5.558], [9.74, 7.282, 9.148], [6.016, 3.968, 14.936], [6.996, 9.089, 10.26], [4.563, 2.6, 8.447], [3.324, 9.105, 10.598], [2.549, 3.678, 13.791], [7.328, 4.921, 10.804], [5.439, 8.671, 7.941], [0.242, 9.532, 11.022], [3.94, 5.146, 5.419], [1.858, 6.798, 5.829], [5.912, 6.622, 9.134], [4.308, 0.776, 6.118], [6.057, 5.908, 10.613], [1.777, 9.624, 10.496], [6.03, 9.64, 9.092], [7.02, 7.79, 6.035], [5.99, 9.701, 12.678], [4.031, 1.131, 12.093], [7.302, 1.797, 8.504], [9.88, 8.701, 9.918], [4.41, 7.724, 5.674], [0.564, 7.515, 6.505], [6.799, 8.584, 11.799], [9.622, 7.086, 5.877], [4.414, 2.258, 5.369], [3.188, 2.203, 11.217], [9.954, 0.469, 11.381], [1.221, 1.483, 8.991], [6.127, 2.892, 8.544], [3.434, 6.524, 6.155], [3.824, 7.257, 15.811], [3.928, 3.719, 7.492], [5.436, 10.142, 5.761], [4.317, 1.161, 7.71], [8.194, 6.815, 6.629], [3.628, 3.622, 5.903], [8.135, 2.38, 7.22], [5.607, 0.853, 18.821], [0.884, 2.815, 6.487], [3.536, 6.479, 7.765], [10.126, 1.532, 9.127], [1.424, 10.497, 6.566], [8.848, 4.271, 8.733], [2.868, 0.084, 5.83], [5.616, 8.594, 6.324], [6.28, 6.756, 15.467], [0.703, 9.109, 6.248], [6.128, 7.095, 11.743], [2.696, 3.361, 12.208], [4.58, 9.953, 9.911], [10.112, 3.799, 6.399], [4.072, 2.66, 9.962], [4.251, 6.503, 9.212], [1.507, 2.741, 8.004], [4.494, 5.349, 10.432], [8.209, 8.472, 12.543], [4.458, 10.27, 12.883], [3.391, 7.636, 9.97], [7.184, 8.543, 20.527], [10.949, 6.065, 20.72], [10.906, 0.562, 22.935], [9.159, 9.946, 22.648], [2.118, 0.918, 18.935], [7.407, 9.624, 24.46], [9.157, 7.222, 22.456], [9.154, 1.973, 22.449], [10.896, 4.914, 18.995], [4.239, 4.779, 16.987], [11.119, 1.138, 16.057], [5.656, 8.476, 24.037], [10.902, 3.378, 20.526], [9.258, 3.738, 18.74], [2.155, 8.478, 24.041], [2.155, 4.7, 22.651], [9.048, 6.332, 13.952], [5.655, 9.947, 22.646], [9.155, 3.224, 24.035], [3.49, 10.249, 16.952], [9.156, 4.697, 22.648], [2.224, 6.315, 18.711], [9.113, 7.539, 20.41], [3.907, 1.931, 24.404], [3.91, 7.182, 24.413], [9.09, 9.149, 19.266], [7.406, 5.811, 22.94], [3.914, 0.871, 20.803], [10.937, 10.033, 19.224], [8.152, 1.624, 15.729], [5.654, 4.699, 22.649], [7.402, 7.183, 24.408], [7.405, 1.932, 24.402], [3.834, 6.064, 20.77], [2.091, 3.761, 18.773], [5.652, 7.224, 22.453], [3.941, 8.643, 20.545], [5.654, 1.973, 22.448], [10.902, 1.93, 24.407], [2.155, 9.948, 22.648], [3.905, 0.562, 22.934], [2.152, 7.226, 22.458], [10.969, 8.588, 20.685], [9.214, 2.238, 20.196], [9.157, 8.476, 24.039], [3.774, 4.958, 18.918], [3.904, 9.624, 24.461], [2.152, 1.975, 22.451], [5.654, 3.224, 24.034], [10.907, 9.622, 24.464], [10.903, 7.18, 24.417], [2.178, 7.502, 20.391], [10.905, 5.814, 22.942], [2.172, 2.334, 20.29], [2.154, 3.226, 24.037], [7.408, 0.56, 22.933], [3.904, 5.814, 22.941], [7.253, 9.967, 19.032], [10.803, 0.885, 20.784], [1.796, 9.61, 14.814], [5.508, 8.786, 18.519], [7.563, 4.93, 19.108], [5.572, 7.398, 20.31], [5.716, 2.089, 20.387], [7.405, 4.372, 24.462], [7.446, 6.067, 20.839], [0.352, 8.671, 12.383], [7.639, 9.855, 17.049], [9.106, 6.276, 18.831], [10.905, 4.371, 24.464], [3.843, 10.145, 19.076], [3.904, 4.372, 24.464], [9.664, 8.143, 13.733], [3.557, 4.9, 14.133], [2.456, 0.573, 15.54], [2.155, 8.892, 18.838], [4.792, 5.613, 15.438], [10.588, 9.419, 17.262], [1.024, 4.26, 14.093], [5.703, 5.901, 18.926], [7.404, 3.335, 15.951], [9.421, 0.253, 16.489], [6.797, 3.69, 17.638], [9.678, 6.082, 10.289], [10.397, 5.407, 15.057], [9.519, 3.342, 11.068], [0.63, 7.194, 14.752], [7.328, 3.348, 20.363], [4.309, 10.475, 14.476], [7.492, 0.82, 20.688], [1.784, 7.811, 16.681], [11.008, 5.576, 16.832], [5.593, 8.906, 16.015], [4.166, 3.342, 20.096], [8.884, 4.393, 15.681], [2.74, 2.312, 14.642], [9.29, 9.522, 14.939], [9.354, 1.013, 18.449]]}, "notes_on_the_results": {"known_limit": "Where our DFT code holds a lanthanide's 4f shell in the core, it uses pslibrary's PAW files with an added f projector. That projector was set by agreement with VASP, so a repeat in VASP isn't wholly independent. "}, "run_times": ["melt and quench of 2 cells with the learned potential PET-MAD, 64 runs (170 atoms): 3,091 to 5,997 s each on 4 vCPUs (AMD EPYC, Intel Xeon).", "r²SCAN relaxation in our DFT code, 128 runs (170 atoms): 136 to 836 s each on 16 vCPUs (AMD EPYC, Intel Xeon).", "HSE06 single point in our DFT code, 4 runs (170 atoms): 491 to 578 s each on 16 vCPUs (AMD EPYC)."]}